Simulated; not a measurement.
{"formula": "MnZr2Se4", "space_group": "C2/m", "property": "orbital make-up of the electronic states", "method": {"name": "r²SCAN, with Löwdin's projections of the states", "program": "our DFT code", "known_error": "In our tests on 61 crystals, our DFT code and VASP agreed within 0.05 eV on a centre and 1 point on a share nine times in ten, but another choice of orbitals often changes a share by 10 to 60% of itself, and typically moves a centre by 0.1 eV, or by 0.3 for an early metal's d and 0.7 for a metal's p."}, "notes": ["Our DFT code projects the states on free atoms' orbitals, made orthogonal by Löwdin's method, and our own script averages over energy, so counts and shares are approximate.", "A shell's centre is the mean energy of the middle 80% of its filled states, over all its element's atoms, and its marks are the means around their 10% and 90% points. Its count includes its share of the bonds, so a formally empty shell has one too.", "Energies are from the Fermi level, and states are counted down to −12 eV, or −17 for Zr 4d and Se 4p. A shell may have gaps between its marks, so its centre is a mean and needn't be a level. Weight in a distant band can pull a mark far out, and the centre too.", "Densities of states are of both spins, and are converged to about 5%, except beside narrow peaks and in dips. Those at the Fermi level are averaged over about 0.1 eV, so beside a steep edge they take in its tail.", "The rest of the states lies in shells that aren't named, such as most elements' outer s, or in no orbital, as between the atoms. Most metals' empty p shells aren't projected on, so their neighbours' counts and shares take in part of that weight.", "These states are calculated without spin–orbit coupling, which would split Se 4p.", "The remaining notes are on the crystal's structure and ground state.", "Without a U, r²SCAN can turn an insulating sulfide or selenide with moments into a metal, as r²SCAN did GaV₄S₈ in our tests, though most such metals had no gap in HSE06 either.", "r²SCAN can give a metal moments that are too large, or that the real one lacks, and can choose the wrong order."], "values": {"filled_shells": {"Mn 3d": {"electrons_per_atom": 5.4, "centre_eV": -3.72, "lower_mark_eV": -5.3, "upper_mark_eV": -1.7}, "Zr 4d": {"electrons_per_atom": 2.9, "centre_eV": null, "lower_mark_eV": null, "upper_mark_eV": -0.4}, "Se 4p": {"electrons_per_atom": 4.6, "centre_eV": -4.16, "lower_mark_eV": -5.9, "upper_mark_eV": -2.3}}, "states_at_the_fermi_level_per_eV_per_atom": 0.3, "mean_states_per_eV_per_atom_in_ranges_from_the_fermi_level": {"−1.5 to 0 eV": 0.21, "−0.3 to 0 eV": 0.29, "0 to 0.3 eV": 0.4, "0 to 1.5 eV": 0.66}, "shares_at_the_fermi_level_percent": {"Zr 4d": 71, "Se 4p": 16, "Mn 3d": 6, "the rest": 7}, "states_at_the_fermi_level_per_eV_per_atom_of_its_element": {"Mn 3d": 0.13, "Zr 4d": 0.76, "Se 4p": 0.085}}, "structure": {"cell": {"a": 14.277, "b": 3.759, "c": 6.527, "beta": 117}, "sites": [["Mn", "2a", 0, 0, 0], ["Zr", "4i", 0.2517, 0, 0.2373], ["Se", "4i", 0.1175, 0, 0.7833], ["Se", "4i", 0.3765, 0, 0.7083]], "relaxed_in": "r²SCAN", "starting_structure": "a calculated one from the Alexandria database"}, "ground_state": {"method": "r²SCAN", "program": "our DFT code", "energy_above_hull_meV_per_atom": 11, "magnetic_order": "antiferromagnetic"}, "notes_on_the_results": {"notes": ["Part of Zr 4d lies far down, among the s bands, which pull its lower mark down to −9.2 eV, and can pull its centre too, which comes out at −3.48 eV, so neither is given as a value.", "Within 1.5 eV of the Fermi level the density of states, per eV and atom and averaged over about 0.1 eV, is highest (0.98) at +1.20 eV. Unaveraged, it is under 0.002, as in a gap or a very light band, from about −1.28 to −1.08 eV."]}, "run_times": {"this_property": ["Our DFT code, r²SCAN single point with density of states (14 atoms, 10×10×10 k-mesh, 18×18×18 k-mesh for the density of states, spin-polarised): 5.4 min on 16 vCPUs (AMD EPYC)."]}}